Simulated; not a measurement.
{"formula": "C4H8BrNO2", "space_group": "P2_12_12_1", "property": "Bader charges", "method": {"name": "r²SCAN+rVV10, with Bader's analysis of the density", "program": "our DFT code", "known_error": "In our tests on over 100 crystals, our DFT code's and VASP's mean charges of an element differed by 0.01 e in the median, and by about 0.3 e at most, in perchlorates, where our DFT code's match a calculation with all the electrons."}, "notes": ["Sites are numbered by element in the order of the structure's list, and are given only where an element's atoms differ by 0.05 e or more.", "A Bader charge is not an oxidation state: in a salt it's usually smaller, and in an alloy it also counts how the atoms share the space.", "Our own script averages the atoms' charges, and gives any maximum of the density on a bond between two like atoms of a non-metal or metalloid to those atoms.", "The remaining notes are on the crystal's structure and ground state.", "In a crystal of molecules, the gap in r²SCAN+rVV10 was typically 35 to 45% narrower than by G₀W₀ in our tests."], "structure": {"cell": {"a": 6.098, "b": 9.309, "c": 10.942}, "sites": [["C", "4a", 0.0913, 0.1541, 0.3819], ["C", "4a", 0.142, 0.8703, 0.7285], ["C", "4a", 0.1841, 0.2339, 0.2721], ["C", "4a", 0.2345, 0.016, 0.7637], ["H", "4a", -0.0127, 0.8558, 0.7773], ["H", "4a", 0.046, 0.4165, 0.9282], ["H", "4a", 0.0825, 0.6723, 0.1028], ["H", "4a", 0.0572, 0.2466, 0.2026], ["H", "4a", 0.0802, 0.7566, 0.5682], ["H", "4a", 0.1839, 0.1735, 0.4657], ["H", "4a", 0.2284, 0.9055, 0.5479], ["H", "4a", 0.2487, 0.3389, 0.2963], ["O", "4a", 0.1164, 0.0012, 0.3518], ["O", "4a", 0.1852, 0.1313, 0.7215], ["N", "4a", 0.0971, 0.8633, 0.596], ["Br", "4a", 0.0984, 0.5328, 0.4885]], "relaxed_in": "r²SCAN+rVV10", "starting_structure": "a measured one from the Crystallography Open Database"}, "values": {"mean_charges_e": {"C": 0.6, "H": 0.23, "O": -1.19, "N": -1.14, "Br": -0.72}, "charges_of_unlike_sites_e": {"C1": 0.39, "C2": 0.31, "C3": 0.01, "C4": 1.69, "H1": 0.13, "H2": 0.48, "H3": 0.09, "H4": 0.06, "H5": 0.48, "H6": 0.06, "H7": 0.48, "H8": 0.08, "O1": -1.13, "O2": -1.25}, "mean_basin_volumes_Å3": {"C": 7.1, "H": 5.0, "O": 16.2, "N": 12.9, "Br": 40.6}}, "ground_state": {"method": "r²SCAN+rVV10", "program": "our DFT code", "energy_above_hull_meV_per_atom": 165, "magnetic_order": "none"}, "run_times": {"this_property": ["Our DFT code, r²SCAN+rVV10 single point with Bader charges (64 atoms, 72 k-points): 35 s on 16 vCPUs (AMD EPYC)."]}}